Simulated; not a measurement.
{"formula": "WCoRuIr", "space_group": "Pmmm", "property": "Bader charges", "method": {"name": "r²SCAN, with Bader's analysis of the density", "program": "our DFT code", "known_error": "In our tests on over 100 crystals, our DFT code's and VASP's mean charges of an element differed by 0.01 e in the median, and by about 0.3 e at most, in perchlorates, where our DFT code's match a calculation with all the electrons."}, "notes": ["A Bader charge is not an oxidation state: in a salt it's usually smaller, and in an alloy it also counts how the atoms share the space.", "Our own script averages the atoms' charges, and gives any maximum of the density on a bond between two like atoms of a non-metal or metalloid to those atoms.", "Electrons between the atoms, as in an electride, count as an atom's unless the density has a maximum there.", "The values leave out spin–orbit coupling.", "The remaining notes are on the crystal's structure and ground state.", "r²SCAN puts the magnetic metals Cr, Fe and Co too low in energy beside many of their compounds, so one that has been made can seem unstable, most of all where that element is among its competing phases."], "caution": "The crystal's structure or ground state is in some doubt; see the notes after the results.", "structure": {"cell": {"a": 3.715, "b": 3.77, "c": 3.837}, "sites": [["W", "1a", 0, 0, 0], ["Co", "1g", 0, 0.5, 0.5], ["Ru", "1f", 0.5, 0.5, 0], ["Ir", "1d", 0.5, 0, 0.5]], "relaxed_in": "r²SCAN", "starting_structure": "a calculated one from the Alexandria database"}, "values": {"mean_charges_e": {"W": 1.05, "Co": 0.07, "Ru": -0.25, "Ir": -0.87}, "mean_basin_volumes_Å3": {"W": 12.8, "Co": 10.4, "Ru": 14.1, "Ir": 16.5}}, "ground_state": {"method": "r²SCAN", "program": "our DFT code", "energy_above_hull_meV_per_atom": 115, "magnetic_order": "antiferromagnetic"}, "notes_on_the_results": {"notes": ["The remaining notes are on the crystal's structure and ground state.", "Only some starts reach its moments, and DFT often gives such a metal moments that the real one lacks, so this one's may not be real."]}, "run_times": {"this_property": ["Our DFT code, r²SCAN single point with Bader charges (8 atoms, 2,028 k-points, spin-polarised): 2.8 min on 16 vCPUs (Intel Xeon)."]}}